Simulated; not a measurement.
{"formula": "PdS2", "space_group": "Pbca", "property": "point defect", "of": {"defect": "P on S's site"}, "method": {"name": "r²SCAN+rVV10 supercell at one k-point, searched from several starting structures in PBEsol, corrected for its size, and set against HSE06's band edges", "program": "VASP 6.6.1, with our DFT code for the band edges and the permittivity, and pydefect 0.10.1 for the correction", "known_error": "Twenty-four acceptors' levels were 0.26 eV from measured ones on average, and mostly too deep; formation energies were 0.5 eV off for Schottky and Frenkel pairs, nearly all in halides, and a like calculation of neutral oxygen vacancies was 0.8 eV off; those tests had no host whose gap r²SCAN closes."}, "notes": ["This method can miss carriers that trap themselves on low-spin Co in its oxides, so it may miss one on Pd here, and a shallow level may in truth be deep.", "Only the nearest neighbours are listed, so longer bonds may be left out."], "caution": "The crystal's structure or ground state is in some doubt; see the notes after the results.", "structure": {"cell": {"a": 5.479, "b": 5.562, "c": 7.511}, "sites": [["Pd", "4a", 0, 0, 0], ["S", "8c", 0.1049, 0.1104, 0.4175]], "relaxed_in": "r²SCAN+rVV10", "starting_structure": "a measured one from the Crystallography Open Database"}, "values": {"host_band_gap_eV": 0.86, "stable_charges": [0, -1], "transition_levels": [{"charges": "0/-1", "above_valence_band_eV": 0.06, "below_conduction_band_eV": 0.79, "kind": "shallow acceptor"}], "formation_energy_with_fermi_level_at_valence_band_top_eV": {"0": 1.33, "-1": 1.39}, "formation_energy_with_fermi_level_in_mid_gap_eV": 0.96, "growth_for_these_energies": {"favours_the_defect": "most", "chemical_potentials_from_elements_at_0_K_eV": {"P": -0.82, "S": -0.09}, "in_equilibrium_with": ["solid PdS from the Materials Project", "solid Pd₃P₂S₈ from the Materials Project"]}}, "ground_state": {"method": "r²SCAN+rVV10", "program": "our DFT code", "energy_above_hull_meV_per_atom": 0, "magnetic_order": "none"}, "notes_on_the_results": {"notes": ["Charges from +1 to −1 were calculated, in a supercell of 48 atoms whose images lie 10.8 Å apart. There, at one mean-value k-point, away from Γ, VASP relaxed six defect structures with PBEsol, and then, with r²SCAN+rVV10, the best at each charge that the defect held. A relaxation stops, often at its first step in the second functional, once it is predicted to gain under 4 meV more in the first or 8 meV in the second, and that gain is counted. One that runs out of steps may have up to 50 meV left. The size correction (after Kumagai and Oba) uses a static permittivity of 6.8 to 16.5 by axis. That permittivity may not be converged.", "Aligned by the mean electrostatic potential, HSE06's valence-band top lies 0.53 eV below r²SCAN+rVV10's, and its conduction-band bottom 0.26 eV above r²SCAN+rVV10's, whose gap is 0.07 eV with the supercell's settings. Unless it is said below, a deep level stays put while those edges move, so its depth changes by that edge's shift.", "The level (0/−1) is shallow: no deeper state of its hole was found by a search that began in PBEsol, and a hydrogen-like model with a calculated band mass of 0.69 free-electron masses binds it by roughly 0.063 eV.", "At a charge of −1, it has 1 S at 2.13 Å and 2 Pd at 2.32 to 2.35 Å, where S had 1 S at 2.09 Å and 2 Pd at 2.33 Å.", "The remaining notes are on the crystal's structure and ground state.", "Learned potentials relaxed some other structures of this formula and put them higher, and DFT didn't calculate them, so one may still be lower.", "In r²SCAN+rVV10, a gap as narrow as this crystal's is often half the real one, or less."]}, "run_times": {"this_property": ["Our DFT code, r²SCAN single point, 2 runs (12 atoms): 6 s (36 k-points) and 14 s (200 k-points) on 4 vCPUs (Intel Xeon).", "Our DFT code, r²SCAN single point with band energies, 3 runs (12 atoms, 96 k-points): from 10 s (bands at 4 k-points) to 24 s (bands at 117 k-points) on 4 vCPUs (Intel Xeon 6975P-C), summing to 47 s.", "Our DFT code, r²SCAN single point with band energies (12 atoms, 96 k-points, bands at 16 k-points): 3 s on one H100 GPU.", "Our DFT code, HSE06 single point with band energies (12 atoms, 64 k-points, bands at 4 k-points): 50 s on 16 vCPUs (AMD EPYC).", "Our DFT code, HSE06 single point (12 atoms, 64 k-points): 26 s on 16 vCPUs (AMD EPYC).", "Our DFT code, r²SCAN DFPT Γ-point phonons, permittivity and Born charges with their ground state (12 atoms, 96 k-points, further k-points of its own for the field's response): 5 s on one H100 GPU.", "pydefect, finite-size charge corrections, 5 runs: 2 s each on 4 vCPUs (Intel Xeon), summing to 10 s.", "Its runs, timed or not, include those on the perfect crystal, and any on an element, but not those behind its hull of competing phases."]}}